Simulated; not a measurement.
{"formula": "YbRu2", "space_group": "P6_3/mmc", "property": "Bader charges", "method": {"name": "r²SCAN, with Bader's analysis of the density", "program": "our DFT code", "known_error": "In our tests on over 100 crystals, our DFT code's and VASP's mean charges of an element differed by 0.01 e in the median, and by about 0.3 e at most, in perchlorates, where our DFT code's match a calculation with all the electrons."}, "notes": ["A Bader charge is not an oxidation state: in a salt it's usually smaller, and in an alloy it also counts how the atoms share the space.", "Our own script averages the atoms' charges, and gives any maximum of the density on a bond between two like atoms of a non-metal or metalloid to those atoms.", "Electrons between the atoms, as in an electride, count as an atom's unless the density has a maximum there.", "The values leave out spin–orbit coupling.", "The remaining notes are on the crystal's structure and ground state.", "One compound that might be among its lowest competing phases, Yb₇Ru₃ (structure by analogy, space group Pnma, with 40 atoms in its primitive cell), went uncalculated, so the energy above the hull may be too low.", "r²SCAN binds trivalent Yb too weakly, by about 0.6 eV for each Yb atom beyond its usual error, and divalent YbCl₂ by 0.4, in our tests against measurement. It also puts Yb's filled 4f levels too high, which narrows the gap of a compound of divalent Yb or closes it."], "caution": "The crystal's structure or ground state is in some doubt; see the notes after the results.", "values": {"mean_charges_e": {"Yb": 1.39, "Ru": -0.7}, "mean_basin_volumes_Å3": {"Yb": 14.4, "Ru": 18.7}}, "structure": {"cell": {"a": 5.215, "c": 8.784}, "sites": [["Yb", "4f", "1/3", "2/3", 0.0661], ["Ru", "2a", 0, 0, 0], ["Ru", "6h", 0.8287, 0.6574, 0.25]], "relaxed_in": "r²SCAN", "starting_structure": "a calculated one from the Materials Project"}, "ground_state": {"method": "r²SCAN", "program": "our DFT code", "energy_above_hull_meV_per_atom": 0, "magnetic_order": "ferromagnetic", "kind_of_order_is_decided_in_this_method": false}, "notes_on_the_results": {"notes": ["The remaining notes are on the crystal's structure and ground state.", "Learned potentials relaxed some other structures of this formula and put them higher, and DFT didn't calculate them, so one may still be lower.", "The magnetic order is undecided, since the lowest states are too close to rank with confidence. DFT often gives a metal weak moments that the real one lacks, so this one's may not be real.", "Spin–orbit coupling takes the ground state's density of states at the Fermi level from 1.71 to 2.35 per eV per atom. So large a change may come from a sharp peak, and is then unreliable."]}, "run_times": {"this_property": ["Our DFT code, r²SCAN single point with Bader charges (12 atoms, 600 k-points, spin-polarised): 1.8 min on 16 vCPUs (AMD EPYC)."]}}